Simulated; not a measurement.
{"formula": "Ba5Se4S", "space_group": "Immm", "property": "electronic permittivity and Born charges", "method": {"name": "HSE06 perturbation theory, with the ions held, on the structure from r²SCAN+rVV10", "program": "dft", "known_error": "In our tests of HSE06 on 19 crystals without moments, the electronic permittivity was typically 2% from the measured one, and at worst 35% too low."}, "notes": ["The indices and the reflectance, at normal incidence, hold well below the gap and above the vibrations, and the polarisability is by Clausius and Mossotti's relation. A single permittivity is a mean over directions, and the single index and the reflectance follow from the mean electronic permittivity. The principal indices are listed lowest first, and the birefringence is their spread.", "Tensors have x along a and y in the plane of a and b, and a Born tensor is that of the atom at its site's listed position, with a row for each direction of the field. An element's sites are numbered in the structure's order.", "The structure's stability wasn't tested in HSE06.", "The remaining notes are on the crystal's structure and ground state.", "The gap in r²SCAN+rVV10 is typically 20 to 30% too narrow, by our tests."], "caution": "Some of these results are doubtful; see the notes after them.", "values": {"electronic_permittivity": 4.6, "refractive_index": 2.14, "principal_refractive_indices": [2.144, 2.145, 2.145], "birefringence": 0.001, "reflectance_below_the_gap": 0.132, "electronic_polarisability_Å3_per_formula_unit": 46.1, "electronic_permittivity_tensor": [[4.6, 0, 0], [0, 4.6, 0], [0, 0, 4.6]], "born_charges_e": [{"site": "Ba1", "mean": 2.55, "tensor": [[2.57, 0, 0], [0, 2.46, 0], [0, 0, 2.62]]}, {"site": "Ba2", "mean": 2.52, "tensor": [[2.51, 0, 0], [0, 2.55, 0], [0, 0, 2.5]]}, {"site": "Ba3", "mean": 2.55, "tensor": [[2.55, 0, 0], [0, 2.56, 0], [0, 0, 2.54]]}, {"site": "Se1", "mean": -2.52, "tensor": [[-2.51, 0, 0], [0, -2.5, 0], [0, 0, -2.54]]}, {"site": "Se2", "mean": -2.51, "tensor": [[-2.5, 0, 0], [0, -2.55, 0], [0, 0, -2.48]]}, {"site": "S", "mean": -2.63, "tensor": [[-2.66, 0, 0], [0, -2.57, 0], [0, 0, -2.66]]}]}, "structure": {"cell": {"a": 4.64, "b": 6.57, "c": 23.216}, "sites": [["Ba", "2a", 0, 0, 0], ["Ba", "4i", 0, 0, 0.2007], ["Ba", "4i", 0, 0, 0.4036], ["Se", "4j", 0.5, 0, 0.0996], ["Se", "4j", 0.5, 0, 0.3016], ["S", "2d", 0.5, 0, 0.5]], "relaxed_in": "r²SCAN+rVV10", "starting_structure": "a calculated one from the Alexandria database"}, "ground_state": {"method": "r²SCAN+rVV10", "program": "dft", "energy_above_hull_meV_per_atom": 4, "magnetic_order": "none"}, "notes_on_the_results": {"notes": ["Those differ slightly, which adds to the error of any difference between the runs, and can by itself fail a check.", "The field's k-mesh was a little too coarse. So HSE06's response is corrected by two thirds of the change that r²SCAN shows from that mesh to a converged one, since HSE06's electronic permittivity changed by about that share in our tests. Uncorrected, the mean electronic permittivity is 4.51."]}, "run_times": {"this_property": ["HSE06 single point (10 atoms, 15 k-points): 17 s on 16 vCPUs (Intel Xeon).", "HSE06 DFPT permittivity and Born charges with their ground state (10 atoms, 15 k-points): 13 min on 16 vCPUs (Intel Xeon).", "r²SCAN DFPT permittivity and Born charges with their ground state (10 atoms, 15 k-points): 4.0 min on 4 vCPUs (Intel Xeon).", "r²SCAN DFPT permittivity and Born charges with their ground state (10 atoms, 40 k-points, further k-points of its own for the field's response): 21 s on 16 vCPUs (AMD EPYC).", "Together these used 3.8 vCPU-hours."]}}